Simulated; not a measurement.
{"material": "amorphous SiO₂/largely crystalline HfO₂ with an oxide layer of 75% Sn and 25% La", "family": "dipole layers between amorphous silica and largely crystalline hafnia", "design": {"dopant": "Sn", "codopant": "La", "share": 25}, "added_cations_1e14_per_cm2": {"La": 1.81, "Sn": 5.44}, "method": "Learned potentials made this structure. NEP89 quenched the two films, and PET-MAD relaxed them, and then, with every mass set to 25 u, melted the middle of the stack at 5000 K, held it at 3200 K for 4.5 ps, cooled it to 1400 K in 9 ps and then to 100 K, and relaxed it. r²SCAN at 500 eV (PAW, Γ point, dipole correction) then relaxed it for up to 12 steps, towards 0.12 eV/Å. Atoms tagged 0 stayed where the potentials put them, and those tagged 2 moved as one body. The undoped stacks' and crystalline oxides' values were calculated beforehand in the DFT code, with the same PAW files. A threshold shift is the vacuum step of a blank, which is the same stack with a layer of HfO₂, less this stack's.", "check_against_measurements": "This method missed its check: for six elements, differences between mean shifts were 0.32 V off, where 0.25 was allowed and predicting no change gives 0.44. That supports a large change's direction, and not its size. The other quantities are unchecked. No measured shift was compared for Sn.", "limits": "There is no silicon channel, gate metal or fixed charge, and the layer was put at the interface by hand. The potentials have no explicit long-range electrostatics. PET-MAD's energies favour large dipoles more than r²SCAN's do, so it probably exaggerates differences between layers. The slab's free faces can set its gap. The melt's height is fixed by an assumed volume for each oxide, which the added thickness mostly repeats.", "note": "This is one small glass. Its step scatters from glass to glass by 0.6 to 1.2 V, depending on the layer, so only the mean of many is a prediction. A state's shares are as the DFT code divides it among the atoms, and another division would give other shares.", "zero_of_the_shifts": "The blank only adds HfO₂ to HfO₂, which should shift nothing, yet its vacuum step lies 0.26 ± 0.05 V from that of the stack with no layer, for an unknown cause. So the zero of these shifts is unsure by about that much, and those from the blank were mostly more negative than the measured ones. This layer's mean shift is negative from the blank and positive from the stack with no layer, so the calculation doesn't show which way it moves a threshold.", "threshold_shift_of_all_cells_V": {"mean": -0.218, "standard_error": 0.074, "cells": 124, "mean_from_the_stack_with_no_layer": 0.048}, "r2SCAN": {"vacuum_step_hafnia_less_silica_eV": -1.727, "slab_gap_eV": 2.914, "highest_filled_state_shares": {"O": 0.91, "Si": 0.03, "Hf": 0.0, "Sn": 0.0, "La": 0.05}, "lowest_empty_state_shares": {"O": 0.58, "Si": 0.03, "Hf": 0.05, "Sn": 0.32, "La": 0.02}, "threshold_shift_V": 0.168, "largest_force_left_eV_per_angstrom": 0.19, "dopants": {"La": {"effective_coordination_number": 4.55, "oxygen_bond_angstrom": 2.385, "share_of_its_oxygens_on_Si": 0.4, "share_of_its_oxygens_on_Hf": 0.5}, "Sn": {"effective_coordination_number": 5.17, "oxygen_bond_angstrom": 2.043, "share_of_its_oxygens_on_Si": 0.32, "share_of_its_oxygens_on_Hf": 0.68}}, "Si_O_Si_bridges": 42, "oxygens_on_one_Si": 12, "O_O_bonds": 0}, "structure_from_the_learned_potentials": {"cell_angstrom": [10.5, 10.5, 29.0], "elements": "O O Si O O O O Si Si O O Si O O O Si O O Si Si Si O O Si O O O Si O O Si Si O O O O O Si Si O O O Si Si O O Si O O Si O O O O O O O O O Si O Si Si O O O O Si Si O O Si O Hf O Hf O Hf Hf O O Hf Hf O O O O Hf O O O O O O O Hf O Hf O Hf O Hf O O Hf O O Hf O O O Hf O Hf O O O O O Hf O O O Hf O O O O Hf Hf O Hf Hf Hf O O O Hf O O O O O Hf O O Sn O O O Sn O O O O Sn O O O O Sn O Sn Sn La O La", "tags": "01110100010100111001001000001100110001001010111011101010000110101111011111221112112122221122211211111212211122222222111112111212122112122221122211111111111111111111111", "positions_angstrom": [[2.293, 9.936, 7.017], [7.982, 0.689, 9.604], [4.235, 7.622, 11.424], [1.107, 6.006, 12.498], [10.026, 10.475, 7.222], [9.558, 8.376, 11.301], [7.614, 9.796, 5.914], [3.198, 8.731, 6.423], [0.568, 2.601, 8.49], [6.219, 0.22, 13.224], [9.346, 1.275, 5.126], [5.132, 0.014, 12.041], [1.461, 1.271, 8.498], [9.196, 4.045, 5.257], [5.639, 3.193, 12.372], [6.299, 6.441, 9.585], [4.166, 9.99, 15.103], [6.15, 9.936, 8.069], [1.002, 10.329, 7.917], [6.21, 6.742, 13.424], [3.392, 6.002, 7.299], [3.493, 7.612, 7.576], [6.293, 5.03, 10.353], [0.441, 7.893, 5.623], [5.853, 1.203, 6.108], [0.282, 7.858, 7.264], [1.754, 5.787, 7.366], [6.083, 5.442, 6.565], [7.301, 7.671, 12.618], [5.632, 0.213, 10.531], [0.398, 6.431, 8.075], [9.341, 2.633, 6.046], [7.596, 7.346, 9.961], [3.888, 2.93, 10.268], [2.081, 8.043, 5.351], [0.166, 2.857, 6.948], [4.703, 9.292, 5.941], [3.055, 4.091, 9.522], [6.062, 10.117, 6.453], [10.09, 9.16, 5.041], [2.988, 3.432, 12.704], [6.029, 2.026, 8.568], [1.312, 6.0, 14.139], [9.2, 10.286, 5.817], [0.71, 9.529, 9.389], [1.578, 3.707, 9.033], [0.132, 9.617, 10.941], [9.614, 5.577, 7.479], [1.122, 9.538, 12.208], [4.199, 2.73, 11.856], [9.781, 2.585, 9.44], [6.267, 6.156, 8.008], [2.769, 5.192, 10.65], [4.55, 5.86, 6.098], [3.992, 1.154, 12.277], [10.116, 6.56, 5.111], [7.469, 5.895, 5.791], [5.995, 3.833, 6.569], [8.076, 2.392, 7.026], [6.437, 0.575, 9.206], [2.646, 7.603, 11.145], [9.087, 5.544, 5.902], [8.958, 1.652, 10.479], [3.85, 4.76, 8.269], [9.572, 5.429, 17.914], [1.544, 4.516, 14.818], [5.007, 7.337, 10.04], [1.679, 6.314, 10.996], [6.465, 2.39, 7.051], [8.253, 2.619, 11.552], [0.63, 6.472, 9.701], [8.376, 7.261, 11.391], [7.189, 5.008, 17.797], [8.217, 0.943, 19.879], [4.632, 0.499, 21.949], [8.124, 1.761, 23.528], [6.339, 9.89, 19.837], [0.947, 5.922, 19.732], [4.657, 6.032, 19.868], [6.37, 2.912, 23.957], [2.563, 7.05, 14.496], [6.421, 8.846, 18.074], [9.87, 4.347, 22.426], [8.043, 2.412, 18.367], [4.631, 5.749, 21.944], [9.877, 0.47, 23.902], [1.12, 0.504, 21.945], [4.626, 7.008, 23.525], [0.993, 9.913, 18.39], [6.303, 7.174, 19.552], [9.879, 8.162, 23.955], [8.127, 8.477, 22.142], [4.628, 8.476, 22.137], [4.032, 2.087, 15.512], [6.962, 5.312, 13.732], [4.624, 1.761, 23.528], [2.954, 7.068, 19.769], [5.76, 0.853, 15.012], [8.513, 10.258, 18.225], [3.022, 3.346, 18.791], [7.229, 2.047, 15.529], [1.121, 1.762, 23.527], [2.946, 1.926, 20.256], [1.121, 3.228, 22.135], [1.123, 7.012, 23.522], [10.46, 6.664, 14.797], [4.042, 10.261, 18.095], [6.284, 3.431, 18.669], [6.38, 0.471, 23.9], [4.624, 3.223, 22.133], [2.873, 5.719, 23.887], [9.876, 9.599, 22.429], [8.119, 5.754, 21.945], [2.872, 4.342, 22.423], [8.121, 3.227, 22.137], [1.115, 5.752, 21.942], [6.391, 1.899, 20.184], [1.304, 4.345, 18.422], [6.433, 4.647, 20.285], [8.624, 1.03, 16.48], [2.878, 9.801, 20.275], [2.874, 8.159, 23.953], [4.72, 2.206, 18.308], [4.658, 0.776, 19.816], [9.757, 4.582, 20.23], [6.374, 5.719, 23.901], [9.674, 7.166, 20.06], [6.374, 8.161, 23.959], [2.695, 8.623, 18.509], [6.379, 9.594, 22.431], [8.132, 0.504, 21.946], [1.26, 0.764, 19.841], [8.084, 5.985, 19.495], [6.372, 4.346, 22.428], [9.844, 9.954, 20.36], [9.871, 2.913, 23.955], [2.874, 0.47, 23.895], [8.125, 7.009, 23.529], [2.873, 2.911, 23.953], [9.961, 2.515, 16.611], [8.179, 7.704, 17.829], [1.126, 8.479, 22.131], [9.87, 5.72, 23.897], [2.877, 9.595, 22.428], [10.113, 1.93, 19.711], [2.875, 4.639, 20.374], [3.996, 8.038, 15.521], [5.809, 7.342, 14.905], [4.521, 4.713, 18.376], [1.621, 1.067, 14.968], [9.954, 3.466, 18.335], [2.004, 1.753, 17.887], [8.754, 5.706, 11.678], [4.598, 7.831, 17.494], [6.512, 10.148, 16.516], [2.904, 0.539, 16.5], [2.305, 8.997, 16.417], [4.487, 9.05, 12.134], [9.442, 10.166, 15.399], [9.928, 0.576, 11.182], [9.858, 8.685, 18.714], [4.84, 6.581, 12.552], [2.419, 2.79, 14.42], [7.274, 4.288, 11.894], [0.661, 9.239, 14.327], [0.967, 7.425, 18.315], [8.476, 5.936, 15.978]]}, "structure_after_r2SCAN": {"cell_angstrom": [10.5, 10.5, 29.0], "elements": "O O Si O O O O Si Si O O Si O O O Si O O Si Si Si O O Si O O O Si O O Si Si O O O O O Si Si O O O Si Si O O Si O O Si O O O O O O O O O Si O Si Si O O O O Si Si O O Si O Hf O Hf O Hf Hf O O Hf Hf O O O O Hf O O O O O O O Hf O Hf O Hf O Hf O O Hf O O Hf O O O Hf O Hf O O O O O Hf O O O Hf O O O O Hf Hf O Hf Hf Hf O O O Hf O O O O O Hf O O Sn O O O Sn O O O O Sn O O O O Sn O Sn Sn La O La", "tags": "01110100010100111001001000001100110001001010111011101010000110101111011111221112112122221122211211111212211122222222111112111212122112122221122211111111111111111111111", "positions_angstrom": [[2.293, 9.936, 7.017], [7.839, 0.684, 9.804], [4.264, 7.774, 11.272], [1.19, 6.351, 12.365], [10.026, 10.475, 7.222], [9.581, 8.447, 11.29], [7.614, 9.796, 5.914], [3.198, 8.731, 6.423], [0.568, 2.601, 8.49], [6.357, 0.407, 12.82], [9.346, 1.275, 5.126], [5.074, 0.106, 11.9], [1.461, 1.271, 8.498], [9.196, 4.045, 5.257], [5.577, 3.251, 12.519], [6.4, 6.464, 9.574], [4.387, 10.634, 14.724], [6.15, 9.936, 8.069], [1.002, 10.329, 7.917], [6.105, 6.944, 13.237], [3.392, 6.002, 7.299], [3.493, 7.612, 7.576], [6.323, 5.115, 10.466], [0.441, 7.893, 5.623], [5.853, 1.203, 6.108], [0.282, 7.858, 7.264], [1.754, 5.787, 7.366], [6.083, 5.442, 6.565], [7.254, 7.779, 12.415], [5.296, 0.225, 10.329], [0.398, 6.431, 8.075], [9.341, 2.633, 6.046], [7.804, 7.234, 9.852], [3.951, 3.034, 10.247], [2.081, 8.043, 5.351], [0.166, 2.857, 6.948], [4.703, 9.292, 5.941], [3.033, 4.146, 9.516], [6.062, 10.117, 6.453], [10.09, 9.16, 5.041], [2.868, 3.641, 12.488], [6.029, 2.026, 8.568], [1.377, 6.663, 13.956], [9.2, 10.286, 5.817], [0.668, 9.537, 9.345], [1.552, 3.705, 9.093], [0.135, 9.672, 10.883], [9.614, 5.577, 7.479], [1.251, 9.611, 12.021], [4.13, 2.87, 11.84], [9.746, 2.522, 9.406], [6.267, 6.156, 8.008], [2.78, 5.331, 10.554], [4.55, 5.86, 6.098], [4.012, 1.3, 12.302], [10.116, 6.56, 5.111], [7.469, 5.895, 5.791], [5.995, 3.833, 6.569], [8.076, 2.392, 7.026], [6.36, 0.577, 9.201], [2.732, 7.778, 10.792], [9.087, 5.544, 5.902], [8.909, 1.683, 10.514], [3.85, 4.76, 8.269], [9.582, 6.328, 17.374], [1.665, 5.254, 14.767], [5.222, 7.517, 10.008], [1.739, 6.507, 10.855], [6.465, 2.39, 7.051], [8.263, 2.733, 11.556], [0.584, 6.54, 9.68], [8.452, 7.292, 11.343], [7.191, 5.902, 17.277], [8.183, 1.856, 19.303], [4.592, 1.425, 21.347], [8.084, 2.687, 22.926], [6.34, 10.833, 19.4], [0.896, 6.745, 19.13], [4.659, 6.957, 19.227], [6.33, 3.838, 23.355], [2.63, 7.694, 14.22], [6.379, 9.853, 17.606], [9.83, 5.272, 21.824], [7.961, 3.253, 17.684], [4.592, 6.674, 21.342], [9.837, 1.396, 23.3], [1.081, 1.43, 21.343], [4.586, 7.934, 22.924], [0.971, 10.746, 17.823], [6.315, 8.12, 19.082], [9.84, 9.087, 23.353], [8.088, 9.403, 21.54], [4.589, 9.401, 21.535], [4.08, 2.804, 15.066], [6.817, 5.544, 13.689], [4.585, 2.687, 22.926], [2.919, 7.948, 19.296], [5.809, 1.682, 14.234], [8.403, 11.083, 17.744], [2.998, 4.219, 18.191], [7.457, 2.699, 14.523], [1.082, 2.687, 22.925], [2.899, 2.84, 19.686], [1.081, 4.154, 21.534], [1.084, 7.938, 22.92], [10.524, 7.39, 14.494], [4.272, 10.988, 17.638], [6.248, 4.33, 18.1], [6.341, 1.396, 23.298], [4.584, 4.148, 21.532], [2.834, 6.645, 23.286], [9.837, 10.524, 21.827], [8.08, 6.68, 21.343], [2.833, 5.268, 21.821], [8.082, 4.153, 21.536], [1.076, 6.678, 21.34], [6.376, 2.854, 19.623], [1.25, 5.131, 17.832], [6.378, 5.571, 19.701], [8.553, 1.777, 15.893], [2.827, 10.741, 19.688], [2.834, 9.085, 23.352], [4.707, 3.073, 17.745], [4.643, 1.719, 19.283], [9.713, 5.47, 19.654], [6.335, 6.645, 23.299], [9.663, 8.07, 19.493], [6.334, 9.086, 23.357], [2.675, 9.451, 18.051], [6.34, 10.52, 21.829], [8.092, 1.429, 21.345], [1.211, 1.662, 19.233], [8.054, 6.905, 18.97], [6.333, 5.272, 21.826], [9.838, 10.874, 19.77], [9.832, 3.838, 23.353], [2.834, 1.395, 23.294], [8.086, 7.934, 22.928], [2.833, 3.836, 23.351], [9.959, 3.262, 16.014], [8.116, 8.593, 17.307], [1.087, 9.404, 21.53], [9.831, 6.646, 23.296], [2.838, 10.52, 21.826], [10.062, 2.833, 19.061], [2.835, 5.529, 19.752], [4.091, 8.704, 15.125], [5.814, 7.775, 14.622], [4.499, 5.586, 17.771], [1.672, 1.654, 14.638], [9.88, 4.336, 17.659], [2.115, 2.506, 17.307], [8.812, 5.778, 11.836], [4.625, 8.555, 17.112], [6.563, 11.22, 16.042], [3.14, 1.233, 16.038], [2.449, 9.742, 15.985], [4.459, 9.142, 12.15], [9.428, 10.702, 15.183], [9.91, 0.617, 11.216], [9.827, 9.565, 18.132], [4.736, 6.682, 12.412], [2.276, 3.48, 14.306], [7.304, 4.378, 12.024], [0.723, 9.906, 14.127], [0.966, 8.268, 17.763], [8.393, 6.908, 15.482]]}, "run_times": ["melt and quench of 2 cells with the learned potential PET-MAD, 64 runs (167 atoms): 2,199 to 6,487 s each on 4 vCPUs (AMD EPYC, Intel Xeon).", "r²SCAN relaxation, 127 runs (167 atoms): 126 to 1,233 s each on 16 vCPUs (AMD EPYC, Intel Xeon).", "HSE06 single point, 4 runs (167 atoms): 661 to 1,401 s each on 16 vCPUs (AMD EPYC, Intel Xeon)."]}